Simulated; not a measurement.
{"formula": "PrAuIn", "space_group": "P-62m", "property": "surface energy and work function", "of": {"face": "(1 1 -2 1)", "terminations": ["half a plane of AuIn, with 2 Au at 1.43 Å beneath it as cut", "half a plane of AuIn, with Pr at 0.51 Å beneath it as cut"]}, "method": {"name": "r²SCAN on a slab", "program": "our DFT code", "known_error": "In our r²SCAN tests, work functions were 0.2 eV too low on average and up to 0.7 (37 faces of 16 crystals), and five elements' mean surface energies within 21% of measurement; compounds' are untested."}, "notes": ["The surface stress is rough: in our test on one face of a metal, it went from 0.8 to 1.9 N/m with the mesh and the thickness.", "The cut leaves half of one plane on each side, and a face that ends in a whole plane can have very different values.", "The cut breaks 12.9 Pr–In (3.39 to 3.51 Å), 9.7 Pr–Au (3.17 to 3.21 Å), 7.7 Au–In (2.87 to 2.98 Å) and 1.3 In–In (3.37 Å) bonds per nm², for the two new faces together.", "The slab's two sides differ, so its energy and stress are their means, and any pair of numbers is in the order of the terminations.", "The slab is bare and stoichiometric. A learned potential (PET-OMat) chose its cut and starting positions, from which r²SCAN relaxed it, with its middle held. A reconstruction may have been missed, and no other thickness was tried.", "The values leave out spin–orbit coupling.", "The remaining notes are on the crystal's structure and ground state.", "Pr is calculated as trivalent, with its 4f electrons held in the core, so their moment and levels are left out. Its PAW file is pslibrary's, regenerated with an added f projector that was set by agreement with VASP.", "The ground state's values with spin–orbit coupling are our DFT code's without it, plus the changes that VASP finds in r²SCAN, since our DFT code can't add it with our PAW files that hold 4f electrons in the core."], "caution": "The crystal's structure or ground state is in some doubt; see the notes after the results.", "values": {"mean_surface_energy_J_per_m2": 1.06, "work_function_eV": [3.67, 3.64], "mean_tensile_surface_stress_averaged_over_directions_N_per_m": 1.0, "outer_atoms_move_out_from_slab_middle_A": [{"In": -0.02, "Au": -0.25}, {"In": -0.12, "Au": -0.17}]}, "structure": {"cell": {"a": 7.801, "c": 4.226}, "sites": [["Pr", "3f", 0.411, 0, 0], ["Au", "1a", 0, 0, 0], ["Au", "2d", "1/3", "2/3", 0.5], ["In", "3g", 0.7503, 0, 0.5]], "relaxed_in": "r²SCAN", "starting_structure": "a measured one from the Crystallography Open Database", "slab": {"atoms": 72, "thickness_A": 11.5, "surface_cell": {"a": 8.87, "b": 17.74, "gamma": 80.8}}}, "ground_state": {"method": "r²SCAN", "program": "our DFT code", "energy_above_hull_meV_per_atom": 0, "magnetic_order_without_4f_moments": "none"}, "notes_on_the_results": {"notes": ["Another cut of this face gives 0.99 J/m², as the mean of its two sides.", "The remaining notes are on the crystal's structure and ground state.", "Learned potentials relaxed some other structures of this formula and put them higher, and DFT didn't calculate them, so one may still be lower."]}, "run_times": {"this_property": ["The learned potential PET-OMat, first guess at the structure, which DFT may not use (9 atoms): 10 s on 4 vCPUs (AMD EPYC).", "The learned potential PET-OMat, screening and relaxations of candidate slabs, 3 runs (at most 112 atoms): from 17 s (1 face) to 3.0 min (10 faces) on 16 vCPUs, summing to 3.8 min.", "Our DFT code, r²SCAN relaxation in a fixed cell, 4 runs (cell with vacuum): from 33 s (27 atoms, 25 k-points, 4 steps) to 10 min (72 atoms, 15 k-points, 5 steps) on 16 vCPUs (Intel Xeon), summing to 14 min.", "Our DFT code, r²SCAN single point, 5 runs: from 47 s (27 atoms, 49 k-points, cell with vacuum) to 12 min (72 atoms, 28 k-points, cell with vacuum) on 16 vCPUs (Intel Xeon), summing to 19 min.", "Our DFT code, r²SCAN single point, 3 runs (9 atoms): from 45 s (784 k-points) to 3.0 min (1,127 k-points) on 4 vCPUs (Intel Xeon), summing to 6.4 min.", "Together these used 10 vCPU-hours.", "These runs were for 4 cuts of its faces together."]}}